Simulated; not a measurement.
{"formula": "MoO3", "space_group": "P6_3/m", "property": "Bader charges", "method": {"name": "r²SCAN, with Bader's analysis of the density", "program": "our DFT code", "known_error": "In our tests on over 100 crystals, our DFT code's and VASP's mean charges of an element differed by 0.01 e in the median, and by about 0.3 e at most, in perchlorates, where our DFT code's match a calculation with all the electrons."}, "notes": ["Sites are numbered by element in the order of the structure's list, and are given only where an element's atoms differ by 0.05 e or more.", "A Bader charge is not an oxidation state: in a salt it's usually smaller, and in an alloy it also counts how the atoms share the space.", "Our own script averages the atoms' charges, and gives any maximum of the density on a bond between two like atoms of a non-metal or metalloid to those atoms.", "The remaining notes are on the crystal's structure and ground state.", "In a wide-gap oxide of Ti, V, Nb, Ta, Mo or W, the gap in r²SCAN is typically 0 to 15% below the measured edge of absorption, by our tests."], "caution": "The crystal's structure or ground state is in some doubt; see the notes after the results.", "values": {"mean_charges_e": {"Mo": 2.78, "O": -0.93}, "charges_of_unlike_sites_e": {"O1": -0.71, "O2": -0.92, "O3": -1.15}, "mean_basin_volumes_Å3": {"Mo": 9.5, "O": 15.4}}, "structure": {"cell": {"a": 10.745, "c": 3.692}, "sites": [["Mo", "6h", 0.1086, 0.461, 0.25], ["O", "6h", 0.0141, 0.2818, 0.25], ["O", "6h", 0.2153, 0.7155, 0.25], ["O", "6h", 0.5013, 0.422, 0.25]], "relaxed_in": "r²SCAN", "starting_structure": "a calculated one from the Open Quantum Materials Database"}, "ground_state": {"method": "r²SCAN", "program": "our DFT code", "energy_above_hull_meV_per_atom": 45, "magnetic_order": "none"}, "notes_on_the_results": {"notes": ["The basins leave out 10% of the cell, where the density is under 0.001 electrons per bohr³.", "The remaining notes are on the crystal's structure and ground state.", "The crystal lies 45 meV per atom above another structure of this formula, one from the Materials Project in space group P2_1/c.", "Another structure of this formula, a measured one (COD 9014987) in space group Pnma, lies 17 meV per atom below the crystal."]}, "run_times": {"this_property": ["Our DFT code, r²SCAN single point with Bader charges (24 atoms, 160 k-points): 12 s on 16 vCPUs (AMD EPYC)."]}}